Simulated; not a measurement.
{"series": "Ni(CH3CH(CH2)CH3)Cl* → NiCl* + CH3CH(CH2)CH3* (CH3CH(CH2)CH3 is isobutyl, C4H9), on the clean faces of conductors", "what_changes": "the face", "about": "These values are gathered from the members' own records, and the series may have further members that aren't given here. A pair of members is compared in the methods that have both. The methods disagree on it if two put it in opposite orders, each by more than any stated margin, and it's otherwise too close to tell if one is within that margin. Signs are counted likewise. A percentage is null where the mean size is within the margin. Agreement between methods doesn't show that they're right.", "quantities": [{"quantity": "the reaction's energy, in eV", "methods_and_checks": ["Plane-wave PAW DFT. rev-vdW-DF2 made the structures and vibrations, from starts that learned potentials proposed, and r²SCAN+rVV10, optB88-vdW and RPBE are single points on those structures. optB88-vdW is close kin to rev-vdW-DF2, so their agreement shows little, and RPBE has no dispersion, so it binds large fragments too weakly. A star marks what is adsorbed. Each fragment is alone in its cell on a clean face, where a film that grows is crowded and rough. Energies are electronic, with no zero-point energy unless they say so. Against 9 binding energies of H, O and small molecules on Ru, Rh and Ir, derived from measurements, the mean absolute error was 0.33 eV (29% of the mean size) in rev-vdW-DF2, 0.49 (43%) in r²SCAN+rVV10, 0.33 (29%) in optB88-vdW and 0.29 (25%) in RPBE. In rev-vdW-DF2, all of them were too strong. RPBE's error is mostly that of NH₃ and two alkanes, which it binds too weakly or not at all. In rev-vdW-DF2, 7 differences between them of over 0.2 eV (0.61 on average) were 25% off, and 100% had the right sign. So rev-vdW-DF2 missed our pass mark (0.2 eV and 25%, with differences under 50% off and 85% right in sign). Trends between faces are barely tested. No measured case had a halogen, a precursor or a large ligand, or was on Mo or a compound. In all 26 whole reactions that were checked against tabulated enthalpies (of metal halides, carbonyls and RuO₄), all four methods put the way from the gaseous precursor to the film too far uphill, by a mean 1.6 to 1.9 eV a molecule (47% to 57% of the mean size). Their spread doesn't show this error, and how it's shared among the steps is unknown."], "members": [{"member": "NiAl(100)", "rev-vdW-DF2": -0.21, "r²SCAN+rVV10": -0.11, "optB88-vdW": -0.25, "RPBE": -0.38}, {"member": "NiAl(110)", "rev-vdW-DF2": 0.48, "r²SCAN+rVV10": 0.54, "optB88-vdW": 0.47, "RPBE": 0.5}, {"member": "Ni₂Al₃(10-11)", "rev-vdW-DF2": -0.33, "r²SCAN+rVV10": -0.26, "optB88-vdW": -0.36, "RPBE": -0.43}], "agreement": {"margin": 0.05, "all methods but RPBE": {"on_each_member's_sign": {"agree": 3, "disagree": 0}, "on_each_pair's_order": {"agree": 3, "disagree": 0}}, "all methods": {"on_each_member's_sign": {"agree": 3, "disagree": 0}, "on_each_pair's_order": {"agree": 2, "disagree": 0, "too_close_to_tell": 1}}, "r²SCAN+rVV10 against rev-vdW-DF2": {"on_each_member's_sign": {"agree": 3, "disagree": 0}, "on_each_pair's_order": {"agree": 3, "disagree": 0}, "mean_difference": 0.0767, "mean_absolute_difference_as_percent_of_the_mean_size": 22.5, "mean_absolute_difference_in_changes_between_members_as_percent_of_their_mean_size": 4.9}, "optB88-vdW against rev-vdW-DF2": {"on_each_member's_sign": {"agree": 3, "disagree": 0}, "on_each_pair's_order": {"agree": 3, "disagree": 0}, "mean_difference": -0.0267, "mean_absolute_difference_as_percent_of_the_mean_size": 7.8, "mean_absolute_difference_in_changes_between_members_as_percent_of_their_mean_size": 3.7}, "RPBE against rev-vdW-DF2": {"on_each_member's_sign": {"agree": 3, "disagree": 0}, "on_each_pair's_order": {"agree": 2, "disagree": 0, "too_close_to_tell": 1}, "mean_difference": -0.0833, "mean_absolute_difference_as_percent_of_the_mean_size": 28.4, "mean_absolute_difference_in_changes_between_members_as_percent_of_their_mean_size": 23.5}}}, {"quantity": "the barrier, as the rise from the reactants to the highest of them, the top and the products, in eV", "methods_and_checks": ["Plane-wave PAW DFT. rev-vdW-DF2 made the structures and vibrations, from starts that learned potentials proposed, and r²SCAN+rVV10, optB88-vdW and RPBE are single points on those structures. optB88-vdW is close kin to rev-vdW-DF2, so their agreement shows little, and RPBE has no dispersion, so it binds large fragments too weakly. A star marks what is adsorbed. Each fragment is alone in its cell on a clean face, where a film that grows is crowded and rough. Energies are electronic, with no zero-point energy unless they say so. Against 15 barriers of small molecules on Ru, Rh, Ir and NiAl, derived from measurements (three are those of functionals that match molecular beams, one of them RPBE), the mean absolute error was 0.41 eV (46% of the mean size) in rev-vdW-DF2, 0.50 (55%) in r²SCAN+rVV10, 0.35 (39%) in optB88-vdW and 0.16 (18%) in RPBE. On average rev-vdW-DF2 put the 7 from the gas 0.56 eV (77%) too low, the 5 splittings on the surface 0.29 eV (31%) too low and the 3 recombinations 0.28 eV (22%) too high. In rev-vdW-DF2, 29 differences between them of over 0.2 eV (0.87 on average) were 58% off, and 86% had the right sign. So rev-vdW-DF2 missed our pass mark (0.2 eV and 25%, with differences under 50% off and 85% right in sign). RPBE met it. Trends between faces are barely tested. No measured case had a halogen, a precursor or a large ligand, or was on Mo or a silicide. In all 26 whole reactions that were checked against tabulated enthalpies (of metal halides, carbonyls and RuO₄), all four methods put the way from the gaseous precursor to the film too far uphill, by a mean 1.6 to 1.9 eV a molecule (47% to 57% of the mean size). Their spread doesn't show this error, and how it's shared among the steps is unknown."], "members": [{"member": "NiAl(100)", "note": "On a rigid slab the saddle has no imaginary mode, so its lowest one is left out of the rates.", "rev-vdW-DF2": 0.45, "r²SCAN+rVV10": 0.51, "optB88-vdW": 0.44, "RPBE": 0.39}, {"member": "NiAl(110)", "rev-vdW-DF2": 0.68, "r²SCAN+rVV10": 0.68, "optB88-vdW": 0.68, "RPBE": 0.88}, {"member": "Ni₂Al₃(10-11)", "rev-vdW-DF2": 0.22, "r²SCAN+rVV10": 0.21, "optB88-vdW": 0.2, "RPBE": 0.17}], "agreement": {"margin": 0.05, "all methods but RPBE": {"on_each_member's_sign": {"agree": 3, "disagree": 0}, "on_each_pair's_order": {"agree": 3, "disagree": 0}}, "all methods": {"on_each_member's_sign": {"agree": 3, "disagree": 0}, "on_each_pair's_order": {"agree": 3, "disagree": 0}}, "r²SCAN+rVV10 against rev-vdW-DF2": {"on_each_member's_sign": {"agree": 3, "disagree": 0}, "on_each_pair's_order": {"agree": 3, "disagree": 0}, "mean_difference": 0.0167, "mean_absolute_difference_as_percent_of_the_mean_size": 5.2, "mean_absolute_difference_in_changes_between_members_as_percent_of_their_mean_size": 15.2}, "optB88-vdW against rev-vdW-DF2": {"on_each_member's_sign": {"agree": 3, "disagree": 0}, "on_each_pair's_order": {"agree": 3, "disagree": 0}, "mean_difference": -0.01, "mean_absolute_difference_as_percent_of_the_mean_size": 2.2, "mean_absolute_difference_in_changes_between_members_as_percent_of_their_mean_size": 4.3}, "RPBE against rev-vdW-DF2": {"on_each_member's_sign": {"agree": 3, "disagree": 0}, "on_each_pair's_order": {"agree": 3, "disagree": 0}, "mean_difference": 0.03, "mean_absolute_difference_as_percent_of_the_mean_size": 23.0, "mean_absolute_difference_in_changes_between_members_as_percent_of_their_mean_size": 56.5}}}]}